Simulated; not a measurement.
{"step": "SiI* → I* + Si*", "face": "Mo(321)", "about": "Part of a network of reactions for the thermal atomic layer deposition of Mo on itself. The slab was cut from the crystal at rev-vdW-DF2's lattice (a = 3.149 Å), and is 8.2 Å thick, with its lowest 45% of atoms held. It has narrow (110) terraces, between close-packed steps. In rev-vdW-DF2's tests of this slab with Cl, CO and an adatom, a finer k-mesh than the energies' moved an energy of adsorption by up to 0.02 eV (0.9%), a wider cell (where the site was the same) by 0.010 eV (0.5%), and more held layers by 0.007 eV (0.4%), where the percentages are of those energies' mean size.", "method": "Plane-wave PAW DFT in our DFT code. rev-vdW-DF2 made the structures and vibrations, from starts that learned potentials proposed, and r²SCAN+rVV10, optB88-vdW and RPBE are single points on those structures. optB88-vdW is close kin to rev-vdW-DF2, so their agreement shows little, and RPBE has no dispersion, so it binds large fragments too weakly. A star marks what is adsorbed. Each fragment is alone in its cell on a clean face, where a film that grows is crowded and rough. Energies are electronic, with no zero-point energy unless they say so. The slab is Mo66, with its lowest 30 atoms held, in a cell of 1.11 nm² by 25 Å, with a dipole correction. Its k-mesh is 2×2 shifted for structures and 3×3 for energies, which are extrapolated from a Gaussian smearing of 0.2 eV. Each energy had a search for lower electronic states. rev-vdW-DF2's also tested for a magnet, and the other methods have spin only where it found one. Wavenumbers are with the slab held still, so by the reduced mass the stretch of a bond to one of its atoms is too low, by up to about half where that atom is much the lighter. Reactants and products are each at their lowest found, and apart, from runs that aren't among those timed here. Atoms count as bonded within 1.22 times the sum of their covalent radii plus 0.1 Å, and hollows of different stacking aren't told apart.", "search": "The learned potential PET-MAD began 18 scans and 40 guesses with the bonds half made, and refined the lowest, which it also tried at 24 other places. Another learned potential climbed from 32 copies of the lowest tops. DFT tried 3 of the lowest paths, and a lower one may exist. Moves between sites and conformers are taken to be faster than the step. One calculator jumped between all these structures, which is the likely cause of any warning on its trajectory's energy.", "known_errors": ["Against 15 barriers of small molecules on Ru, Rh, Ir and NiAl, derived from measurements (three are those of functionals that match molecular beams, one of them RPBE), the mean absolute error was 0.41 eV (46% of the mean size) in rev-vdW-DF2, 0.50 (55%) in r²SCAN+rVV10, 0.35 (39%) in optB88-vdW and 0.16 (18%) in RPBE. On average rev-vdW-DF2 put the 7 from the gas 0.56 eV (77%) too low, the 5 splittings on the surface 0.29 eV (31%) too low and the 3 recombinations 0.28 eV (22%) too high. In rev-vdW-DF2, 29 differences between them of over 0.2 eV (0.87 on average) were 58% off, and 86% had the right sign. So rev-vdW-DF2 missed our pass mark (0.2 eV and 25%, with differences under 50% off and 85% right in sign). RPBE met it. Trends between faces are barely tested. No measured case had a halogen, a precursor or a large ligand, or was on Mo or a silicide.", "A random 162 steps were searched again on PET-MAD alone, about three times as hard and from another seed. In rev-vdW-DF2 its top was over 0.1 eV lower (about 14% of a typical barrier) in 24, and that much higher in 11. Only 10 of the lower ones were converged saddles that lead to the products, and those were at most 0.5 eV lower.", "As a test of the program alone, VASP made r²SCAN+rVV10 single points on the same structures for 1099 steps of smaller fragments without spin. Its barriers differed from our DFT code's by a mean 0.004 eV (0.6% of their mean size), and by at most 0.03."], "outcome": "The top is a saddle that was converged on DFT's forces, with a negative curvature along its mode. DFT relaxations from its two sides gave the structures before and after it. Those could stop at 0.05 eV/Å, so either may be a shelf and no true minimum. The saddle's mode hardly changes the reacting Si–I distance, so it's mainly another motion, such as a turn, a slide or an approach to the slab.", "top_above_the_reactants_eV": {"rev-vdW-DF2": 0.1, "r²SCAN+rVV10": 0.1, "optB88-vdW": 0.09, "RPBE": 0.24, "range": "0.15 eV, 113% of their mean size (0.01 eV without RPBE)"}, "reaction_energy_eV": {"rev-vdW-DF2": -2.27, "r²SCAN+rVV10": -2.47, "optB88-vdW": -2.17, "RPBE": -1.92, "range": "0.55 eV, 25% of their mean size (0.30 eV without RPBE)", "signs": "agree"}, "rates": {"about": "By transition-state theory, at kT/h over the highest in free energy of the top and the two sides, with no tunnelling, diffusion or count of equivalent paths. Where two fragments meet, a constant is per site, and is to be multiplied by both coverages. The adsorbate's atoms vibrate harmonically on a rigid slab, with imaginary modes and those under 50 cm⁻¹ raised to that, which understates the entropy of what is loosely bound.", "°C": [200, 300, 400], "forward": {"rev-vdW-DF2_zero_point_change_to_the_top_eV": -0.01, "rev-vdW-DF2_prefactor_over_the_top_at_300_°C_per_s": "1.7e+12", "log10_rate_constant_per_s": {"rev-vdW-DF2": [11.2, 11.4, 11.5], "r²SCAN+rVV10": [11.2, 11.4, 11.5], "optB88-vdW": [11.3, 11.5, 11.6], "RPBE": [9.7, 10.2, 10.5], "range": [1.6, 1.3, 1.1], "range_without_RPBE": [0.1, 0.1, 0.1]}}, "backward": {"rev-vdW-DF2_zero_point_change_to_the_top_eV": 0.0, "rev-vdW-DF2_prefactor_over_the_top_at_300_°C_per_s": "2.5e+12", "log10_rate_constant_per_s": {"rev-vdW-DF2": [-12.8, -8.4, -5.3], "r²SCAN+rVV10": [-15.0, -10.2, -6.8], "optB88-vdW": [-11.7, -7.5, -4.6], "RPBE": [-10.6, -6.6, -3.8], "range": [4.4, 3.6, 3.0], "range_without_RPBE": [3.3, 2.7, 2.2]}}}, "in_rev-vdW-DF2": {"apart": {"SiI*": "Si to 4 Mo", "I*": "I to 3 Mo", "Si*": "Si to 6 Mo"}, "along_the_path": {"before": {"eV_against_the_top_on_the_structures_mesh": -0.1, "parting_Si1–I2_Å": 2.48, "bonded": "Si to 4 Mo"}, "top": {"eV_against_the_top_on_the_structures_mesh": 0.0, "parting_Si1–I2_Å": 2.54, "bonded": "Si to 4 Mo"}, "after": {"eV_against_the_top_on_the_structures_mesh": -1.09, "parting_Si1–I2_Å": 4.0, "bonded": "Si to 4 Mo; I to 3 Mo"}}, "at_the_top": {"bonds_to_the_slab_Å": {"Si1–Mo(s)": [2.42, 2.52, 2.71, 2.94]}, "own_bonds_Å": {"Si1–I2": 2.54}, "bader_charge_e": -0.45, "bader_charges_e": {"Si1": -0.02, "I2": -0.43}, "work_function_eV": {"clean": 4.45, "with_it": 4.71}, "d_band_centre_of_the_bonded_atoms_when_clean_eV": -0.18, "largest_move_of_a_slab_atom_Å": 0.1, "wavenumbers_cm-1": "26i 14 84 122 240 394", "structure_Å": "Si1 0.00 0.00 1.40; I2 -2.04 -0.35 2.87; Mo(s) -1.32 0.26 -0.74; Mo(s) 0.73 -1.60 -0.66; Mo(s) 1.82 0.79 0.02; Mo(s) -0.27 2.60 0.05"}}, "run_times": ["a search for a fragment's poses with the learned potential PET-MAD (68 atoms): 270 s on 16 vCPUs (Intel Xeon).", "a search for a step's saddles with the learned potential PET-MAD (68 atoms): 389 s on 16 vCPUs (AMD EPYC).", "rev-vdW-DF2 search for a saddle and its ends in our DFT code, with the learned potential PET-MAD choosing the steps, 2 runs (68 atoms): 377 to 697 s each on 16 vCPUs (AMD EPYC).", "rev-vdW-DF2 relaxation of a slab in our DFT code (66 atoms): 29 s on 16 vCPUs (AMD EPYC).", "rev-vdW-DF2 single point on a slab in our DFT code, with a search for lower electronic states, 3 runs (66 to 68 atoms): 16 to 1,351 s each on 16 vCPUs (AMD EPYC, Intel Xeon).", "r²SCAN+rVV10 single point on a slab in our DFT code, with a search for lower electronic states, 2 runs (66 to 68 atoms): 117 to 456 s each on 16 vCPUs (AMD EPYC, Intel Xeon).", "optB88-vdW single point on a slab in our DFT code, with a search for lower electronic states, 2 runs (66 to 68 atoms): 36 to 141 s each on 16 vCPUs (AMD EPYC, Intel Xeon).", "RPBE single point on a slab in our DFT code, with a search for lower electronic states, 2 runs (66 to 68 atoms): 34 to 54 s each on 16 vCPUs (AMD EPYC, Intel Xeon).", "searches for saddles and their ends with a learned potential, and not DFT (68 atoms): 25 s on one shared H100.", "rev-vdW-DF2 force constants of an adsorbate by finite differences in our DFT code (68 atoms): 674 s on 16 vCPUs (Intel Xeon)."]}